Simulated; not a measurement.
{"formula": "CuZn5Ga", "space_group": "C2/c", "property": "plasma frequency and Fermi velocity", "method": {"name": "r²SCAN", "program": "The DFT code and BoltzTraP2 26.3.1", "known_error": "In our tests on 28 metals, its plasma frequencies missed the measured ones by 13% in the median and were mostly too high, most of all in the magnets Fe and FeSn, at 1.7 and 2.6 times the measured."}, "notes": ["BoltzTraP2 interpolated the bands from 5694 irreducible k-points. The sums over the Fermi surface are at 300 K, without spin–orbit coupling. The plasma frequency is Drude's, unscreened. All electrons are taken to have one mean free path λ, which isn't calculated. Correlations that make electrons heavier are left out."], "values": {"plasma_frequency_eV": 6.29, "rms_fermi_velocity_1e5_m_per_s": 10.4, "resistivity_times_mean_free_path_1e-16_ohm_m2": 13.7, "lowest_plasma_frequency_eV": 5.21, "highest_plasma_frequency_eV": 7.16, "resistivity_times_mean_free_path_along_best_axis_1e-16_ohm_m2": 11.0, "resistivity_times_mean_free_path_along_worst_axis_1e-16_ohm_m2": 18.1}, "structure": {"cell": {"a": 8.93, "b": 9.905, "c": 5.275, "beta": 114.79}, "sites": [["Cu", "4e", 0, 0.4934, 0.25], ["Zn", "4e", 0, 0.2333, 0.25], ["Zn", "8f", 0.2168, 0.3748, 0.6494], ["Zn", "8f", 0.2239, 0.36, 0.134], ["Ga", "4a", 0, 0, 0]], "relaxed_in": "r²SCAN", "starting_structure": "a calculated one from the Alexandria database"}, "ground_state": {"method": "r²SCAN", "program": "dft", "energy_above_hull_meV_per_atom": 79, "magnetic_order": "none"}, "notes_on_the_results": {"notes": ["The plasma frequency is 7.16 eV at 17° from c, 6.36 along b and 5.21 at 17° from the normal to the bc plane, with a root mean square of 6.29. On their own k-mesh, these sums have 0.21 states per eV and atom at the Fermi level.", "The resistivity times λ is 11.0 × 10⁻¹⁶ Ω m² at 20° from c, 13.7 along b and 18.1 at 20° from the normal to the bc plane, with a harmonic mean of 13.7."]}, "run_times": {"this_property": ["r²SCAN single point with band energies, 13 runs (14 atoms, 192 k-points): from 25 s (bands at 270 k-points) to 1.8 min (bands at 1,424 k-points) on 16 vCPUs (Intel Xeon), summing to 13 min.", "BoltzTraP2, band interpolation and Boltzmann transport, 4 runs (14 atoms, 5 bands): from 8 s (114 irreducible k-points) to 26 s (2,037 irreducible k-points) on 4 vCPUs (Intel Xeon), summing to 55 s.", "BoltzTraP2, band interpolation and Boltzmann transport (14 atoms, 5 bands, 5,694 irreducible k-points): 67 s on 32 vCPUs (AMD EPYC).", "Together these used 4.1 vCPU-hours."]}}